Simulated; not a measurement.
{"material": "amorphous SiO₂/largely crystalline HfO₂ with an oxide layer of 50% Be and 50% Cs", "family": "dipole layers between amorphous silica and largely crystalline hafnia", "design": {"dopant": "Cs", "codopant": "Be", "share": 50}, "added_cations_1e14_per_cm2": {"Be": 3.63, "Cs": 3.63}, "method": "Learned potentials made this structure. NEP89 quenched the two films, and PET-MAD relaxed them, and then, with every mass set to 25 u, melted the middle of the stack at 5000 K, held it at 3200 K for 4.5 ps, cooled it to 1400 K in 9 ps and then to 100 K, and relaxed it. r²SCAN at 500 eV (PAW, Γ point, dipole correction) then relaxed it for up to 12 steps, towards 0.12 eV/Å. Atoms tagged 0 stayed where the potentials put them, and those tagged 2 moved as one body. The undoped stacks' and crystalline oxides' values were calculated beforehand in the DFT code, with the same PAW files. A threshold shift is the vacuum step of a blank, which is the same stack with a layer of HfO₂, less this stack's.", "check_against_measurements": "This method missed its check: for six elements, differences between mean shifts were 0.32 V off, where 0.25 was allowed and predicting no change gives 0.44. That supports a large change's direction, and not its size. The other quantities are unchecked. No measured shift was compared for Be. No measured shift was compared for Cs.", "limits": "There is no silicon channel, gate metal or fixed charge, and the layer was put at the interface by hand. The potentials have no explicit long-range electrostatics. PET-MAD's energies favour large dipoles more than r²SCAN's do, so it probably exaggerates differences between layers. The slab's free faces can set its gap. The melt's height is fixed by an assumed volume for each oxide, which the added thickness mostly repeats.", "note": "This is one small glass. Its step scatters from glass to glass by 0.6 to 1.2 V, depending on the layer, so only the mean of many is a prediction. A state's shares are as the DFT code divides it among the atoms, and another division would give other shares.", "zero_of_the_shifts": "The blank only adds HfO₂ to HfO₂, which should shift nothing, yet its vacuum step lies 0.26 ± 0.05 V from that of the stack with no layer, for an unknown cause. So the zero of these shifts is unsure by about that much, and those from the blank were mostly more negative than the measured ones.", "threshold_shift_of_all_cells_V": {"mean": -1.373, "standard_error": 0.101, "cells": 124, "mean_from_the_stack_with_no_layer": -1.105}, "r2SCAN": {"vacuum_step_hafnia_less_silica_eV": -1.065, "slab_gap_eV": 3.503, "highest_filled_state_shares": {"Si": 0.06, "O": 0.91, "Hf": 0.0, "Cs": 0.03, "Be": 0.0}, "lowest_empty_state_shares": {"Si": 0.0, "O": 0.4, "Hf": 0.6, "Cs": 0.0, "Be": 0.0}, "threshold_shift_V": -0.788, "largest_force_left_eV_per_angstrom": 0.907, "dopants": {"Be": {"effective_coordination_number": 2.97, "oxygen_bond_angstrom": 1.542, "share_of_its_oxygens_on_Si": 0.27, "share_of_its_oxygens_on_Hf": 0.91}, "Cs": {"effective_coordination_number": 7.0, "oxygen_bond_angstrom": 3.162, "share_of_its_oxygens_on_Si": 0.65, "share_of_its_oxygens_on_Hf": 0.43}}, "Si_O_Si_bridges": 45, "oxygens_on_one_Si": 6, "O_O_bonds": 0}, "structure_from_the_learned_potentials": {"cell_angstrom": [10.5, 10.5, 29.0], "elements": "Si Si Si O O O O O Si O O O O O O O O O Si O Si O O O Si O O O O O Si O Si O O Si Si O Si Si Si O O O Si O O O Si O O Si O Si Si O O O O O O O O Si O O O Si Si O Si Si Hf O O Hf Hf O Hf O O O O O O Hf O Hf O Hf Hf O O Hf Hf O O O O Hf O O Hf O O O O Hf Hf Hf O Hf O O O O O Hf O O O O O Hf O Hf Hf O Hf O O O Hf O Hf O O O O O Hf O O O Cs Cs Be Cs Be O Be Cs Be O O O O O", "tags": "10100011001001011011010010101011010110001111011001101101000110010101100012212221222112122222121212221112112111221111212111212122111122222121112111111111111111", "positions_angstrom": [[4.687, 8.632, 11.192], [5.356, 6.507, 5.94], [5.658, 1.333, 9.188], [4.18, 5.397, 5.779], [1.628, 4.806, 5.707], [1.114, 8.47, 7.874], [4.765, 1.713, 10.515], [4.056, 7.451, 12.048], [8.049, 5.33, 6.152], [6.78, 2.412, 8.605], [9.952, 9.96, 12.647], [6.089, 2.103, 6.088], [2.906, 4.525, 8.003], [3.264, 1.084, 12.543], [0.042, 10.028, 6.075], [0.082, 4.768, 11.974], [2.426, 5.597, 12.76], [6.75, 5.894, 5.347], [2.855, 5.609, 9.242], [8.159, 8.718, 10.989], [1.043, 8.726, 6.282], [5.423, 7.981, 9.888], [2.514, 9.02, 5.723], [9.442, 9.755, 8.408], [0.687, 1.747, 9.594], [4.476, 9.098, 7.626], [3.639, 9.752, 10.664], [7.927, 3.803, 6.66], [1.859, 9.43, 12.929], [8.487, 1.21, 6.857], [0.279, 4.694, 10.392], [10.074, 1.3, 10.708], [0.017, 8.71, 9.032], [0.276, 5.645, 14.464], [3.513, 2.834, 6.066], [2.358, 0.28, 13.625], [9.344, 0.88, 12.12], [0.571, 7.324, 5.621], [4.574, 1.642, 6.439], [4.758, 7.742, 8.46], [3.433, 0.836, 10.924], [9.389, 1.958, 13.327], [6.5, 0.022, 9.594], [5.83, 9.492, 11.977], [0.358, 5.767, 6.06], [0.794, 3.33, 9.742], [0.72, 9.131, 10.444], [5.62, 6.753, 7.523], [9.351, 6.058, 8.586], [1.385, 5.783, 9.919], [9.267, 4.934, 9.743], [4.083, 9.208, 6.045], [3.824, 5.248, 10.486], [0.83, 5.843, 13.027], [9.804, 0.37, 7.279], [9.668, 7.402, 9.334], [4.896, 7.964, 5.321], [0.142, 5.61, 7.681], [4.504, 1.344, 8.044], [7.749, 0.74, 11.787], [5.146, 5.093, 12.74], [0.369, 1.413, 7.984], [4.37, 0.25, 5.621], [3.902, 5.775, 12.085], [9.456, 5.36, 5.325], [0.361, 7.363, 12.45], [3.315, 7.041, 8.626], [0.548, 8.898, 12.052], [7.156, 9.888, 10.999], [8.207, 6.273, 7.472], [3.06, 4.377, 6.38], [7.349, 2.369, 7.069], [6.926, 7.953, 18.125], [9.962, 5.293, 23.623], [6.466, 8.1, 23.678], [8.034, 0.135, 19.497], [1.216, 9.251, 23.247], [9.964, 0.043, 23.624], [8.213, 4.0, 23.252], [3.373, 8.279, 16.656], [1.214, 7.781, 21.857], [1.213, 5.257, 21.665], [2.963, 5.293, 23.619], [4.458, 6.186, 15.306], [6.306, 9.287, 19.582], [2.964, 1.417, 22.149], [5.899, 3.605, 16.505], [8.216, 9.25, 23.252], [6.461, 2.85, 23.679], [6.463, 1.414, 22.154], [1.214, 4.001, 23.247], [8.212, 2.53, 21.865], [2.958, 3.176, 16.086], [2.965, 6.667, 22.149], [8.237, 5.392, 19.508], [4.723, 0.006, 21.666], [1.48, 5.959, 17.886], [2.965, 8.103, 23.674], [4.72, 5.257, 21.667], [4.715, 4.001, 23.249], [9.656, 4.029, 19.027], [2.945, 6.123, 20.033], [1.921, 1.574, 16.227], [8.215, 7.78, 21.863], [0.568, 0.675, 17.617], [8.067, 6.362, 17.842], [8.213, 5.254, 21.669], [2.665, 7.498, 18.406], [1.451, 10.353, 19.272], [4.25, 4.668, 16.411], [4.717, 7.781, 21.861], [9.962, 1.415, 22.152], [8.09, 1.71, 18.049], [2.879, 0.244, 17.585], [10.471, 2.504, 16.026], [8.424, 9.251, 18.177], [8.214, 0.005, 21.669], [6.181, 2.524, 18.135], [6.464, 5.291, 23.626], [6.379, 1.332, 20.047], [5.986, 8.188, 16.466], [4.477, 6.142, 17.928], [1.213, 0.006, 21.665], [10.012, 2.31, 18.029], [9.967, 8.102, 23.675], [4.707, 10.486, 19.461], [4.718, 9.251, 23.25], [1.212, 2.53, 21.858], [0.975, 5.032, 19.494], [3.133, 0.065, 15.077], [3.03, 1.31, 19.986], [9.992, 6.338, 20.072], [6.466, 6.664, 22.153], [4.715, 2.532, 21.859], [9.964, 6.666, 22.151], [6.465, 0.041, 23.628], [2.966, 0.044, 23.618], [6.646, 4.068, 19.419], [2.962, 2.853, 23.673], [5.363, 0.796, 17.74], [4.898, 5.188, 19.624], [3.28, 9.086, 19.607], [9.965, 2.852, 23.676], [9.967, 0.979, 19.876], [10.251, 7.81, 16.041], [7.33, 7.019, 13.381], [4.666, 7.468, 16.1], [7.143, 3.739, 11.449], [10.364, 2.125, 14.47], [1.492, 3.096, 18.759], [2.915, 2.62, 19.12], [6.123, 1.052, 14.451], [3.31, 9.774, 16.455], [6.45, 6.57, 19.966], [4.192, 3.447, 18.759], [1.004, 8.592, 18.654], [1.234, 1.295, 14.262], [2.141, 1.209, 10.051]]}, "structure_after_r2SCAN": {"cell_angstrom": [10.5, 10.5, 29.0], "elements": "Si Si Si O O O O O Si O O O O O O O O O Si O Si O O O Si O O O O O Si O Si O O Si Si O Si Si Si O O O Si O O O Si O O Si O Si Si O O O O O O O O Si O O O Si Si O Si Si Hf O O Hf Hf O Hf O O O O O O Hf O Hf O Hf Hf O O Hf Hf O O O O Hf O O Hf O O O O Hf Hf Hf O Hf O O O O O Hf O O O O O Hf O Hf Hf O Hf O O O Hf O Hf O O O O O Hf O O O Cs Cs Be Cs Be O Be Cs Be O O O O O", "tags": "10100011001001011011010010101011010110001111011001101101000110010101100012212221222112122222121212221112112111221111212111212122111122222121112111111111111111", "positions_angstrom": [[4.718, 8.622, 11.181], [5.356, 6.507, 5.94], [5.693, 1.3, 9.142], [4.18, 5.397, 5.779], [1.628, 4.806, 5.707], [1.114, 8.47, 7.874], [4.821, 1.697, 10.456], [4.081, 7.419, 12.006], [8.049, 5.33, 6.152], [6.78, 2.412, 8.605], [9.873, 10.128, 12.598], [6.089, 2.103, 6.088], [2.906, 4.525, 8.003], [3.199, 1.289, 12.299], [0.042, 10.028, 6.075], [-0.011, 4.896, 11.956], [2.208, 5.829, 12.836], [6.75, 5.894, 5.347], [2.849, 5.607, 9.257], [8.21, 8.763, 10.911], [1.043, 8.726, 6.282], [5.44, 7.945, 9.882], [2.514, 9.02, 5.723], [9.442, 9.755, 8.408], [0.728, 1.776, 9.546], [4.476, 9.098, 7.626], [3.665, 9.739, 10.653], [7.927, 3.803, 6.66], [1.785, 9.653, 12.863], [8.487, 1.21, 6.857], [0.27, 4.714, 10.393], [10.093, 1.33, 10.618], [0.017, 8.71, 9.032], [-0.084, 5.889, 14.398], [3.513, 2.834, 6.066], [2.286, 0.581, 13.408], [9.275, 1.018, 11.99], [0.571, 7.324, 5.621], [4.574, 1.642, 6.439], [4.758, 7.742, 8.46], [3.453, 0.844, 10.766], [9.255, 2.172, 13.114], [6.487, -0.049, 9.491], [5.878, 9.474, 11.927], [0.358, 5.767, 6.06], [0.879, 3.346, 9.829], [0.719, 9.218, 10.406], [5.62, 6.753, 7.523], [9.351, 6.058, 8.586], [1.377, 5.805, 9.915], [9.266, 4.89, 9.7], [4.083, 9.208, 6.045], [3.757, 5.234, 10.586], [0.594, 6.036, 13.022], [9.804, 0.37, 7.279], [9.695, 7.385, 9.354], [4.896, 7.964, 5.321], [0.142, 5.61, 7.681], [4.504, 1.344, 8.044], [7.706, 0.812, 11.604], [4.634, 4.926, 13.12], [0.369, 1.413, 7.984], [4.37, 0.25, 5.621], [3.679, 5.826, 12.169], [9.456, 5.36, 5.325], [0.248, 7.553, 12.412], [3.315, 7.041, 8.626], [0.477, 9.072, 12.006], [7.169, 9.892, 10.913], [8.207, 6.273, 7.472], [3.06, 4.377, 6.38], [7.349, 2.369, 7.069], [7.024, 8.503, 17.658], [10.014, 5.805, 23.054], [6.518, 8.612, 23.11], [8.053, 0.695, 18.949], [1.268, 9.763, 22.679], [10.016, 0.555, 23.055], [8.265, 4.513, 22.683], [3.532, 8.872, 16.247], [1.266, 8.293, 21.288], [1.264, 5.769, 21.096], [3.015, 5.806, 23.05], [4.734, 7.005, 14.666], [6.368, 9.84, 19.076], [3.016, 1.93, 21.58], [6.012, 4.057, 15.806], [8.268, 9.762, 22.683], [6.513, 3.363, 23.11], [6.515, 1.926, 21.585], [1.266, 4.513, 22.678], [8.264, 3.042, 21.297], [3.013, 3.79, 15.581], [3.017, 7.18, 21.58], [8.311, 5.919, 18.923], [4.774, 0.519, 21.097], [1.454, 6.543, 17.358], [3.017, 8.616, 23.105], [4.771, 5.77, 21.098], [4.766, 4.513, 22.68], [9.734, 4.54, 18.504], [3.023, 6.612, 19.453], [1.992, 2.195, 15.823], [8.267, 8.292, 21.294], [0.634, 1.165, 17.115], [8.159, 6.922, 17.276], [8.265, 5.766, 21.1], [2.75, 7.986, 17.881], [1.495, 10.858, 18.79], [4.489, 5.187, 15.272], [4.769, 8.294, 21.292], [10.014, 1.927, 21.583], [8.132, 2.235, 17.489], [2.992, 0.872, 17.233], [10.521, 3.038, 15.579], [8.506, 9.805, 17.664], [8.265, 0.517, 21.1], [6.197, 3.055, 17.516], [6.515, 5.803, 23.057], [6.408, 1.883, 19.477], [6.132, 8.846, 15.997], [4.472, 6.472, 17.223], [1.264, 0.519, 21.096], [10.053, 2.809, 17.539], [10.019, 8.615, 23.106], [4.737, 11.022, 18.909], [4.77, 9.763, 22.681], [1.264, 3.042, 21.289], [1.033, 5.546, 18.921], [3.15, 0.578, 14.787], [3.057, 1.819, 19.495], [10.057, 6.861, 19.511], [6.517, 7.177, 21.584], [4.767, 3.044, 21.291], [10.015, 7.178, 21.582], [6.516, 0.553, 23.059], [3.017, 0.556, 23.049], [6.742, 4.618, 18.714], [3.014, 3.366, 23.104], [5.479, 1.255, 17.158], [4.945, 5.666, 18.962], [3.365, 9.573, 19.091], [10.016, 3.365, 23.108], [10.004, 1.523, 19.351], [10.324, 8.424, 15.679], [7.572, 7.145, 13.49], [4.814, 8.118, 15.654], [6.861, 3.919, 11.425], [10.333, 2.476, 14.138], [1.598, 3.587, 18.15], [2.993, 3.099, 18.602], [6.388, 0.774, 14.438], [3.401, 10.368, 16.137], [6.493, 7.088, 19.375], [4.334, 3.816, 18.349], [1.099, 9.106, 18.142], [1.178, 1.655, 13.922], [2.195, 1.167, 9.83]]}, "run_times": ["melt and quench of 2 cells with the learned potential PET-MAD, 64 runs (158 atoms): 2,095 to 4,221 s each on 4 vCPUs (AMD EPYC, Intel Xeon).", "r²SCAN relaxation, 125 runs (158 atoms): 93 to 1,151 s each on 16 vCPUs (AMD EPYC, Intel Xeon).", "HSE06 single point, 4 runs (158 atoms): 336 to 896 s each on 16 vCPUs (AMD EPYC, Intel Xeon)."]}